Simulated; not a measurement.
{"formula": "MnPtAuZn", "space_group": "P4mm", "property": "magnetocrystalline anisotropy and orbital moments", "method": {"name": "r²SCAN with spin–orbit coupling, in the projected form, by second variation, summed by tetrahedra", "program": "dft", "known_error": "On 20 ferromagnetic metals in our tests, given their measured structures and orders, it had the measured easy direction for 16 and the anisotropy constant within a factor of two for 10, but another order can reverse its sign. r²SCAN has no unique form for spins that can tilt. On 60 random magnets with small cells, in the DFT code but with smearing, older PAW data and coarser k-meshes, the spin–orbit part in its multicollinear form, which we trust less, differed from the projected form's by a median of 21%, and had the other sign for 6. In the projected form, second variation came within 10% of self-consistent runs for 56 of the 58 of those that had both."}, "notes": ["In the calculated order, spins are opposed in all of the Mn–Mn pairs at 2.87 Å and in none at 4.06 Å. The real crystal's pattern can be another.", "With so heavy an element, second variation can be a third off a self-consistent result.", "The anisotropy is for 0 K, and includes the dipolar energy. We haven't tested the orbital moments against measurements.", "The remaining notes are on the crystal's structure and ground state.", "r²SCAN can give a metal moments that are too large, or that the real one lacks, and can choose the wrong order."], "structure": {"cell": {"a": 2.87, "c": 7.367}, "sites": [["Mn", "1a", 0, 0, 0], ["Pt", "1b", 0.5, 0.5, 0.2397], ["Au", "1b", 0.5, 0.5, 0.7324], ["Zn", "1a", 0, 0, 0.4741]], "relaxed_in": "r²SCAN", "starting_structure": "a calculated one from the Alexandria database"}, "values": {"anisotropy_constant_MJ_per_m3": -1.96, "anisotropy_energy_meV_per_magnetic_atom": -0.74, "easy_plane_at_right_angles_to": "c", "direction_is_clear_of_the_k_point_error": true, "orbital_moments_μB": {"spins along c": {"Mn": 0.025}, "spins along a": {"Mn": 0.011}}}, "ground_state": {"method": "r²SCAN", "program": "dft", "energy_above_hull_meV_per_atom": 8, "magnetic_order": "antiferromagnetic"}, "notes_on_the_results": {"notes": ["Spin–orbit coupling is added to the collinear state by second variation. In r²SCAN the spin moments within atomic spheres are Mn ±4.06 μB.", "The spins lie in the plane at right angles to c. Along c they cost 0.74 meV per magnetic atom more, so K = −1.96 MJ/m³, to within about 0.06 from the k-points and how they are summed.", "In meV per magnetic atom, the energy along a less that along c is made of −0.81 from spin–orbit coupling in second variation with smearing, −0.01 from removing the smearing and +0.08 from the dipolar fields between the atoms (without a sample's shape). Half the change in each element's spin–orbit energy is Mn −0.12, Pt −0.23, Au −0.54, Zn +0.03. That splits what two elements cause together equally between them, and would add up to the first part if second order were exact.", "Orbital moments are means over a site's atoms, projected on orthogonalised (Löwdin) atomic orbitals, in second variation, and positive where parallel to the atom's spin.", "The dipolar part is summed over the spin density of the run without spin–orbit coupling. It leaves out each atom's field on itself, taking an atom to be all the points that lie nearest to it.", "In its projected form, r²SCAN sees the spin density only along the direction that is being tested, so a tilt of the spins away from that direction has no exchange field.", "The finest k-mesh has 3,888 points. The directions' energies are summed on it by tetrahedra, which have no smearing but converge more slowly with the k-mesh. The density, the spin and orbital moments and the elements' shares have a Gaussian smearing of 0.1 eV. The PAW data and the cutoff, of 627 eV, are the defaults of the DFT code."]}, "run_times": {"this_property": ["r²SCAN single point (8 atoms, 486 k-points, spin-polarised): 71 s on 4 vCPUs (Intel Xeon).", "NumPy and SciPy, dipolar sum over the spin density: 9 s on 4 vCPUs (Intel Xeon).", "r²SCAN single point with force-theorem magnetic anisotropy, continued from the converged state (8 atoms, 486 k-points, 3,888-point k-mesh for the non-self-consistent bands, spin-polarised): 12 min on 4 vCPUs (Intel Xeon).", "Together these used 54 vCPU-minutes."]}}